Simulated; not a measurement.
{"title": "A matched pair for the selective deposition of Ru: Ru(EtCp)₂, with BuPO₃H₂ as the inhibitor, on Co(0001) and on SiOCH", "precursor": "Ru(EtCp)₂ [bis(ethylcyclopentadienyl)ruthenium]", "inhibitor": "BuPO₃H₂ [butylphosphonic acid]", "co-reactant": "H₂ [hydrogen]", "series": ["Selective deposition: Ru(EtCp)₂ [bis(ethylcyclopentadienyl)ruthenium], after BuPO₃H₂ [butylphosphonic acid], on two surfaces. The first is each member in turn, and the second is methylated amorphous SiO₂ (a model of SiOCH), with 2.8 Si–CH₃ and 1.4 OH per nm²", "Selective deposition: Ru(EtCp)₂ [bis(ethylcyclopentadienyl)ruthenium], after each inhibitor, on two surfaces. The first is bare Co(0001), and the second is methylated amorphous SiO₂ (a model of SiOCH), with 2.8 Si–CH₃ and 1.4 OH per nm²"], "method": "Plane-wave PAW DFT, on periodic slabs. Learned potentials quenched any glass and proposed the poses and paths, and r²SCAN+rVV10 refined the lowest, so it gives the structures, bond lengths and charges. The other functionals' energies are single points on those structures, with hybrids only where the slab has a gap. A lower pose or path may exist, and only a few sorts of first reaction were searched. On a layer those were up to three sorts at what is left of the surface, and one attack on the inhibitor.", "known_errors": "Such calculations failed our test of whether they predict a measured selectivity. A kinetic rule, which we fixed beforehand, turned their energies into a call of growth on one surface, on the other, or with no selectivity. It was right for 22 of 50 published cases (44%), where always saying “no selectivity” is right for 25. Of the 25 selective cases it got 6 and had 3 backwards, and it called 9 of the other 25 selective. Where all the functionals agreed it was right for 19 of 38. On 24 further cases it got 11, as does that same guess. This tests the slabs, the energies and that rule together, and says nothing of any one energy's accuracy. The simpler comparisons of rates that are given here weren't tested themselves, and neither they nor the methods' agreement should be read as a forecast of whether or where a film grows. Each surface is one small, ideal patch, which is taken to stay as it is. A rate is that of the most reactive site that was found, however scarce, so a face with few such sites can seem as reactive as one with many. Steps, grain boundaries, dirt, later reactions, the precursor's decomposition in the gas and the growth of nuclei are left out, so a ratio of first steps' rates isn't a film's selectivity. This method's transition states missed our check against measurements: r²SCAN+rVV10 put 18 of 19, mostly of small molecules on silicon and metals, lower against the gas than experiments do, and was off by 0.38 eV on average (76% of their mean size, or 3.7 decades in a rate at 250 °C), and rev-vdW-DF2 by 0.30 eV (59%). A second check judged r²SCAN+rVV10's mean errors by pass marks that we fixed beforehand. Its measurements are mostly of small molecules, and its desorptions mostly of weakly bound ones, near 200 K. The 55 free-energy barriers to desorption from metals were 22% off, mostly too high, which passes, but is no better than guessing one value for all (rev-vdW-DF2 was 30% off, mostly too low, and misses). Without Au and Ag r²SCAN+rVV10's error is 32%, which would miss. The 31 on bare oxides and graphite were 18% off, which passes (rev-vdW-DF2 was 29% off, and misses). The 20 prefactors of desorption were 1.5 decades off, mostly too high, which only just passes, but is no better than guessing one value for all. The 16 free-energy barriers to a first reaction on metals were 26% off, mostly too low, which misses (rev-vdW-DF2 was 26% off, mostly too low, and misses). The 14 free-energy barriers to a layer's decomposition on metals were 51% off, mostly too high, which misses, and is no better than guessing one value for all (rev-vdW-DF2 was 50% off, and misses). The worst was four times too high, in a perfect layer that left its fragments no free site, and 3 more layers gave no value. The 10 chances that a precursor reacts at a collision were 4.2 decades off, too high in 8, which misses, and is no better than guessing one value for all (rev-vdW-DF2 was 4.0 decades off, too high in 8, and misses). About half of those references are our estimates from the dose that saturates a face, whereas the calculation is for its best site. The 12 chances that H₂ or CH₄ reacts at a collision with a metal were 1.6 decades off, too high in 12, which passes (rev-vdW-DF2 was 1.0 decades off, too high in 10, and passes). The 43 full layers' densities were 27% off, which misses. On metals the outcome was right for 42 of 43 molecules that react on heating, and 18 of 27 that leave whole, which misses. Another 5 of its slowest cases hadn't ended. No rate was checked for a precursor of Mo, Ru or Hf, on a native oxide, or for any precursor on a layer. The SiOCH slab may not be in its lowest form. ", "definitions": "Energies are electronic ones, in eV, with no zero-point term. A binding energy, a top and a reaction energy count from the surface and the molecule apart, and are negative where they lie lower. A reaction's top is its highest saddle, or what stands in for one, and its products may lie higher still. Its barrier is that top above the whole molecule's bound state, as it's given. No barrier was searched between that state and the gas or a path's start, so the desorption barrier is taken as the binding's size. A reaction's values are those of the site where its path was followed, and its product may lie lower at another. A table of the fastest reaction's rates takes each method's own fastest at each temperature. But on a layer each reaction's way in from the gas was followed too, and gives the top where it's the harder step. A layer's loss counts from the intact layer, with any co-reactant apart. It's that of one of the better-held molecules, so a weaker one may go sooner, and the last ones later. A method that has no value for it is given r²SCAN+rVV10's in the fates. Those and the uptakes are a freshly dosed layer's, before any co-reactant. A star marks what is bound to the surface, and ·H a molecule or ligand that has taken up a hydrogen.", "rates": {"about": "Rates are by transition-state theory, from each named method's energies on r²SCAN+rVV10's structures, with a value for each temperature. The spread is the range of the methods' logarithms. rev-vdW-DF2 and optB88-vdW are close kin, so their agreement shows little. Gases are ideal, with their translation, rigid rotation, symmetry number and spin. Calculated vibrations are r²SCAN+rVV10's harmonic ones, of the whole molecule and of the surface's light atoms that it engages. A small imaginary one counts as real, and any under 50 cm⁻¹ is raised to that. Estimated vibrations come from a rule of ours, which turns a gas's rigid motions into soft vibrations and is fitted to calculated ones, so their prefactors are only typical ones. On 919 calculated states, most of them outside that fit, it misses the free energy's thermal part by 12% on average (about 13-fold in a rate at 280 °C), and by far more with bulky ligands, so it's shifted to match a like calculated state where there is one. For a bulky precursor that is bonded or reacting on an insulator's layer, that shift instead comes from fits of ours to how tightly its structure is held, made on about 4,000 calculated states. With each face left out in turn, they miss those states' thermal part by 5% on average (about threefold in a rate at 250 °C). They're less sure in the most crowded states, and at a top that is no saddle. On a conductor's layer the same fits are used, and are less sure, since they were made on insulators. They're corrected there by half of their mean miss on the clean face, for that precursor or else for others. Every site is taken to cover 0.2 nm², to match the calculated one, to ignore its neighbours and to trap each molecule that strikes it while it's empty. Desorption follows from that by detailed balance. “At once” marks a constant over kT/h, about 10¹³ s⁻¹, where this theory fails and no spread is given. A reaction's rate is how fast an unreacted site is converted for good, if that were its only reaction. A product can fall back until its by-product leaves, or until a further step uses it up, which is assumed to take a second. Only the time that a site spends unreacted is counted, so a rate can exceed that step's. A layer's group that leaves as a molecule counts as lost only once it's in the gas. An H atom that splits off an arriving molecule on a metal is assumed not to return. The rate includes the wait for a molecule, so it can't exceed the collisions, and methods that all reach that limit may still differ on the barrier. Tunnelling, other conformers and a weakly bound molecule's free gliding are left out, so the spread isn't the whole error. These are single steps on an ideal face, and not rates of growth.", "celsius": [150, 250, 350], "pressures_Pa": {"precursor": 10, "inhibitor": 100, "co-reactant": 100}}, "surfaces": {"Co(0001)": {"is": "bare Co(0001)", "work_function_eV": {"r²SCAN+rVV10": 5.11}}, "SiOCH": {"is": "methylated amorphous SiO₂ (a model of SiOCH), with 2.8 Si–CH₃ and 1.4 OH per nm²", "note": "This is one patch of 1.5 nm² of one glass, whose sites differ from each other and from other patches'. It has strained small rings, and hollows about 5 Å deep. Its methyls are all on top, where a real low-k film also has them inside, and often pores.", "slab's_band_edges_from_the_vacuum_eV": {"r²SCAN+rVV10": {"highest_filled": -7.73, "lowest_empty": -1.43}, "HSE06-D3(BJ)": {"highest_filled": -8.57, "lowest_empty": -1.24}}}}, "precursor_on_the_clean_surfaces": {"Co(0001)": {"cell": "0.84 nm², 64 atoms before the gas, 3×3 k-points and 510 eV", "doubts": ["Some of these results are doubtful; see the notes after them."], "whole_molecule": {"shortest_distances_Å": {"its C to the face's Co": 2.28}, "its_most_stretched_bond": "C–H, by 4%", "bader_charge_of_the_bound_molecule_e": -0.12, "binding_energy_eV": {"r²SCAN+rVV10": -1.3, "rev-vdW-DF2": -1.02, "optB88-vdW": -1.13, "spread": "0.28 eV (22%)"}, "vibrations": "calculated", "desorption": {"log10_prefactor_per_second_at_250_C": 17.5, "log10_rate_constant_per_second": {"r²SCAN+rVV10": [2.3, 5.3, 7.2], "rev-vdW-DF2": [5.6, 7.9, 9.5], "optB88-vdW": [4.3, 6.9, 8.6], "spread": [3.3, 2.6, 2.3]}}}, "fastest_reaction_by_r²SCAN+rVV10_at_250_C": {"equation": "Ru(EtCp)₂ → Ru(EtCp)* + EtCp*", "doubts": ["Some of these results are doubtful; see the notes after them."], "sort": "scission of its Ru–EtCp bond", "lengths_at_its_top_Å": {"Ru–C, parting": 2.29}, "vibrations": "calculated", "log10_prefactor_per_second_at_250_C": 12.4, "notes_on_the_results": {"doubts": ["One of its bonds parts where no saddle was located, so its saddle is that of another stage.", "On its path the molecule comes near its periodic image, so the values include that contact.", "Its reaction energy is that of a lower form of the product, to which no way was calculated."]}}, "other_reactions": [{"equation": "Ru(EtCp)₂ → C₁₄H₁₇Ru* + H*, by C–H scission", "doubts": ["Some of these results are doubtful; see the notes after them."], "notes_on_the_results": {"doubts": ["Its saddle is very loose, or another motion's.", "On its path the molecule comes near its periodic image, so the values include that contact."]}}], "notes_on_the_results": {"doubts": ["The bound molecule comes within 2.6 Å of its periodic image, so its energy includes that contact.", "The lowest pose, at -1.28 eV in r²SCAN+rVV10, has one of the molecule's own bonds open. It isn't taken as the bound molecule, as a reaction's path opens such a bond on its way. That can be easy, and a molecule that settles in that pose is held more firmly, and may face higher barriers, than is given."]}}, "SiOCH": {"whole_molecule": {"shortest_distances_Å": {"its C to the face's H": 2.1}, "bader_charge_of_the_bound_molecule_e": 0.03, "binding_energy_eV": {"r²SCAN+rVV10": -0.84, "rev-vdW-DF2": -0.77, "optB88-vdW": -1.1, "HSE06-D3(BJ)": -0.97, "ωB97M-V": -0.9, "spread": "0.33 eV (39%)"}, "vibrations": "calculated", "desorption": {"log10_prefactor_per_second_at_250_C": 17.3, "log10_rate_constant_per_second": {"r²SCAN+rVV10": [8.6, 10.3, 11.4], "rev-vdW-DF2": [9.3, 10.9, 11.9], "optB88-vdW": [5.5, 7.8, 9.3], "HSE06-D3(BJ)": [7.0, 9.0, 10.3], "ωB97M-V": [7.8, 9.6, 10.8], "spread": [3.8, 3.1, 2.6]}}}, "fastest_reaction_by_r²SCAN+rVV10_at_250_C": {"equation": "O–H* + Ru(EtCp)₂ → O–Ru(EtCp)* + EtCpH", "doubts": ["Some of these results are doubtful; see the notes after them."], "sort": "exchange of its EtCp with the face's O–H", "lengths_at_its_top_Å": {"O–H, parting": 1.24, "H–C, forming": 1.35, "Ru–O, forming": 2.17}, "reaction_energy_with_the_by_product_in_the_gas_eV": {"r²SCAN+rVV10": 1.98, "rev-vdW-DF2": 1.89, "optB88-vdW": 1.57, "HSE06-D3(BJ)": 1.96, "ωB97M-V": 2.02, "spread": "0.45 eV (23%)"}, "desorption_barrier_of_the_by_product_eV": {"r²SCAN+rVV10": 1.73, "rev-vdW-DF2": 1.62, "optB88-vdW": 1.71, "HSE06-D3(BJ)": 1.57, "ωB97M-V": 1.57, "spread": "0.16 eV (9%)"}, "vibrations": "calculated", "log10_prefactor_per_second_at_250_C": 12.2, "notes_on_the_results": {"doubts": ["A stretch of its way has no located saddle, and a higher one may lie there."]}}}}, "inhibitor_on_the_clean_surfaces": {"Co(0001)": {"cell": "1.47 nm², 112 atoms before the gas, 3×3 k-points and 540 eV", "whole_molecule": {"shortest_distances_Å": {"its O to the face's Co": 2.13}, "its_most_stretched_bond": "P–O, by 4%", "bader_charge_of_the_bound_molecule_e": -0.06, "binding_energy_eV": {"r²SCAN+rVV10": -1.75, "rev-vdW-DF2": -1.25, "optB88-vdW": -1.36, "spread": "0.50 eV (29%)"}, "vibrations": "calculated", "desorption": {"log10_prefactor_per_second_at_250_C": 19.2, "log10_rate_constant_per_second": {"r²SCAN+rVV10": [-1.2, 2.7, 5.3], "rev-vdW-DF2": [4.8, 7.6, 9.4], "optB88-vdW": [3.5, 6.5, 8.5], "spread": [6.0, 4.9, 4.1]}}}, "fastest_reaction_by_r²SCAN+rVV10_at_250_C": {"equation": "BuPO₃H₂ → O₂P(OH)Bu* + H*, by O–H scission", "doubts": ["Some of these results are doubtful; see the notes after them."], "sort": "scission of its O–H bond", "lengths_at_its_top_Å": {"O–H, parting": 1.31}, "bader_charge_of_the_gas's_atoms_at_its_end_e": -1.08, "vibrations": "calculated", "log10_prefactor_per_second_at_250_C": 13.2, "notes_on_the_results": {"doubts": ["Its reaction energy is that of a lower form of the product, to which no way was calculated."]}}, "other_reactions": [{"equation": "BuPO₃H₂ → C₄H₁₀O₃P* + H*, by C–H scission"}]}, "SiOCH": {"whole_molecule": {"shortest_distances_Å": {"its O to the face's H": 1.67, "its H to the face's O": 1.85}, "bader_charge_of_the_bound_molecule_e": 0.0, "binding_energy_eV": {"r²SCAN+rVV10": -1.29, "rev-vdW-DF2": -1.19, "optB88-vdW": -1.42, "HSE06-D3(BJ)": -1.35, "ωB97M-V": -1.29, "spread": "0.23 eV (18%)"}, "vibrations": "calculated", "desorption": {"log10_prefactor_per_second_at_250_C": 19.5, "log10_rate_constant_per_second": {"r²SCAN+rVV10": [5.1, 7.9, 9.7], "rev-vdW-DF2": [6.4, 8.9, 10.6], "optB88-vdW": [3.6, 6.6, 8.7], "HSE06-D3(BJ)": [4.4, 7.3, 9.3], "ωB97M-V": [5.1, 7.9, 9.7], "spread": [2.8, 2.3, 1.9]}}}, "fastest_reaction_by_r²SCAN+rVV10_at_250_C": {"equation": "OH* + BuPO₃H₂ → O₂P(OH)Bu* + H₂O", "sort": "condensation of its O–H with the face's O–H group", "lengths_at_its_top_Å": {"O–H, parting": 1.62, "Si–O, parting": 2.16, "H–O, forming": 1.0, "Si–O, forming": 1.68}, "reaction_energy_with_the_by_product_in_the_gas_eV": {"r²SCAN+rVV10": -0.32, "rev-vdW-DF2": -0.29, "optB88-vdW": -0.45, "HSE06-D3(BJ)": -0.42, "ωB97M-V": -0.37, "spread": "0.16 eV (50%)"}, "the_same_with_the_product_settled_to_a_lower_form_which_the_rates_do_not_use_eV": {"r²SCAN+rVV10": -0.58, "rev-vdW-DF2": -0.48, "optB88-vdW": -0.74, "HSE06-D3(BJ)": -0.67}, "desorption_barrier_of_the_by_product_eV": {"r²SCAN+rVV10": 0.53, "rev-vdW-DF2": 0.46, "optB88-vdW": 0.53, "HSE06-D3(BJ)": 0.48, "ωB97M-V": 0.5, "spread": "0.07 eV (13%)"}, "vibrations": "calculated", "log10_prefactor_per_second_at_250_C": 11.7}, "other_reactions": [{"equation": "BuPO₃H₂ → O₂P(OH)Bu* + H*, by O–H scission, opening one of the face's Si–O bonds", "notes_on_the_results": {"doubts": ["At 250 °C its product mostly falls back.", "A path with a saddle 0.29 eV lower was passed over, for its poorer product or its other stages."]}}]}}, "inhibitor_layers": {"Co(0001)": {"form": "a layer of PC₄H₁₀O₃ from BuPO₃H₂, held by O–Co bonds (BuPO₃H₂ → PC₄H₁₀O₃* + ½ H₂)", "molecules_in_the_cell": 8, "molecules_per_nm2": 5.4, "height_Å": 8.6, "bonds_to_the_face": {"O–Co": {"for_each_molecule": 2.5, "mean_Å": 2.06}}, "share_of_the_face_hidden_from_above": 1.0, "widest_opening_from_above_Å": 0.0, "widest_opening_with_one_missing_Å": 1.6, "energy_of_adding_the_first_eV": {"r²SCAN+rVV10": -2.06, "rev-vdW-DF2": -1.34, "optB88-vdW": -1.49, "spread": "0.72 eV (35%)"}, "loss_by_heat": {"equation": "C₄H₁₀O₃P* → C₄H₁₀O₂P* + O*", "doubts": ["An acid's layer on a metal may also decompose by C–H scission, which wasn't searched, and so may go far sooner than this.", "Some of these results are doubtful; see the notes after them."], "reaction_energy_eV": {"r²SCAN+rVV10": 1.33, "rev-vdW-DF2": 1.4, "optB88-vdW": 1.49, "spread": "0.16 eV (12%)"}, "vibrations": "calculated and estimated", "log10_rate_of_crossing_its_top_per_molecule_per_second": {"r²SCAN+rVV10": [-6.2, -2.5, 0.1], "rev-vdW-DF2": [-3.7, -0.4, 1.8], "optB88-vdW": [-4.9, -1.4, 0.9], "spread": [2.5, 2.1, 1.7]}, "notes_on_the_results": {"doubts": ["By r²SCAN+rVV10 at 250 °C its product mostly falls back, so its rate of crossing is an upper limit on its decomposing by this path.", "In C₄H₁₀O₃P* → C₄H₁₀O₂P* + O* nothing was followed to the gas. Its products lie where the path ended, which may be far above their lowest places. So the molecule may decompose nearly as fast as it crosses that top."]}}, "loss_by_H₂": {"equation": "C₄H₁₀O₃P* + H₂ → BuPO₃H₂ + H*", "doubts": ["Some of these results are doubtful; see the notes after them."], "reaction_energy_with_the_by_product_in_the_gas_eV": {"r²SCAN+rVV10": 1.44, "rev-vdW-DF2": 1.23, "optB88-vdW": 1.7, "spread": "0.47 eV (33%)"}, "vibrations": "calculated", "notes_on_the_results": {"doubts": ["This is of H₂'s binding. No bound state of the whole molecule was found.", "The layer is crowded, in that its weakest molecule gains 0.4 eV less than a lone one in r²SCAN+rVV10. Any one molecule's loss can relieve that, so a fast loss may only thin the layer."]}}}, "SiOCH": {"form": "a layer of PC₄H₁₀O₃ from BuPO₃H₂, held by O–Si bonds, in place of some of the face's OH (BuPO₃H₂ + OH* → PC₄H₁₀O₃* + H₂O)", "doubts": ["Some of these results are doubtful; see the notes after them."], "molecules_in_the_cell": 1, "molecules_per_nm2": 0.7, "height_Å": 2.3, "bonds_to_the_face": {"O–Si": {"for_each_molecule": 1.0, "mean_Å": 1.64}}, "share_of_the_face_hidden_from_above": 0.27, "widest_opening_from_above_Å": 8.3, "face's_protons_left_in_the_cell": {"O–H": 1}, "energy_of_adding_the_first_eV": {"r²SCAN+rVV10": -0.58, "rev-vdW-DF2": -0.48, "optB88-vdW": -0.73, "HSE06-D3(BJ)": -0.67}, "loss_by_H₂": {"equation": "C₄H₁₀O₃P* + H₂ → BuPO₃H₂ + H*", "reaction_energy_with_the_by_product_in_the_gas_eV": {"r²SCAN+rVV10": 1.68, "rev-vdW-DF2": 1.48, "optB88-vdW": 1.78, "HSE06-D3(BJ)": 1.64, "ωB97M-V": 1.73, "spread": "0.30 eV (18%)"}, "vibrations": "calculated"}, "notes_on_the_results": {"doubts": ["The layer that we call full hides 27% of the face, not counting the face's own groups, and has an opening 8.3 Å wide. Molecules in another form might fill that."]}}}, "precursor_on_a_full_layer": {"Co(0001)": {"note": "These take the layer as given, though r²SCAN+rVV10 doesn't show it to stay at 350 °C.", "cell": "1.47 nm², with 256 atoms in the slab and its layer, 2×2 k-points and a cutoff of 540 eV", "whole_molecule": {"shortest_distances_Å": {"its H to an inhibitor's H": 2.07}, "height_of_its_Ru_above_the_undisturbed_layer's_highest_heavy_atom_Å": 4.3, "bader_charge_of_the_bound_molecule_e": 0.0, "binding_energy_eV": {"r²SCAN+rVV10": -0.49, "rev-vdW-DF2": -0.44, "optB88-vdW": -0.67, "spread": "0.23 eV (47%)"}, "vibrations": "estimated", "desorption": {"log10_rate_constant_per_second": {"r²SCAN+rVV10": ["at once", "at once", "at once"], "rev-vdW-DF2": ["at once", "at once", "at once"], "optB88-vdW": [11.6, 12.9, "at once"]}}}}}, "precursor_on_a_layer_with_one_molecule_missing": {"Co(0001)": {"note": "These take the layer as given, though r²SCAN+rVV10 doesn't show it to stay at 350 °C.", "cell": "1.47 nm², with 238 atoms in the slab and its layer, 2×2 k-points and a cutoff of 540 eV", "whole_molecule": {"shortest_distances_Å": {"its H to an inhibitor's H": 2.21}, "height_of_its_Ru_above_the_undisturbed_layer's_highest_heavy_atom_Å": 2.6, "bader_charge_of_the_bound_molecule_e": 0.01, "binding_energy_eV": {"r²SCAN+rVV10": -0.6, "rev-vdW-DF2": -0.68, "optB88-vdW": -0.97, "spread": "0.37 eV (62%)"}, "vibrations": "estimated", "desorption": {"log10_rate_constant_per_second": {"r²SCAN+rVV10": [12.4, "at once", "at once"], "rev-vdW-DF2": [11.5, 12.8, "at once"], "optB88-vdW": [8.0, 9.9, 11.3], "spread": [4.4, null, null]}}}, "fastest_reaction_by_r²SCAN+rVV10_at_250_C": {"equation": "Ru(EtCp)₂ → C₁₄H₁₇Ru* + H*, by C–H scission", "doubts": ["Some of these results are doubtful; see the notes after them."], "sort": "scission of one of its C–H bonds", "lengths_at_its_top_Å": {"C–H, parting": 1.76}, "reaction_energy_eV": {"r²SCAN+rVV10": 1.09, "rev-vdW-DF2": 1.46, "optB88-vdW": 1.04, "spread": "0.42 eV (39%)"}, "vibrations": "estimated", "log10_prefactor_per_second_at_250_C": 12.0, "notes_on_the_results": {"doubts": ["By r²SCAN+rVV10 at 250 °C its H could return within a second, so its rate holds only if that H is carried off."]}}}, "SiOCH": "The cell holds one molecule, so this is the clean surface."}, "comparison": {"about": "These are calculated steps on ideal slabs, and no forecast of whether or where a film grows, even where the methods agree. A rule that we built on such steps called 22 of 50 published cases of selective deposition rightly (44%), where always saying “no selectivity” gets 25. What follows comes from the same states as the rates above. The precursor's uptake is how often an empty site gains it for at least a second. Where the bound molecule stays that long, every collision is assumed to count, less any that a calculated saddle before that state turns back. Otherwise it's the collisions times the chance of its likeliest reaction that leaves its central atom there. It has a range where a product can fall back or carry that atom off, or where the whole molecule, if it ignored its neighbours, would fill most sites but leaves within a second, as the further step that uses that state up takes a second or no time. Where r²SCAN+rVV10 has a by-product leave within that second, its calculated exit is the further step, and gives no range. By our own criterion the inhibitor stays where a lone molecule takes the layer's form within 100 s at 100 Pa, and then can't return to the gas within a second. A form that loses an H to a metal, or an acidic one to a bare metallic nitride's N or a metal's adsorbed O (whose hop to the metal is assumed), stays instead unless it's over 0.2 eV uphill in free energy, with that H adsorbed or gone as H₂ at 0.1 Pa, and always where we lack the H's energy. The layer is then taken to be complete, unless heat removes one of its molecules, or takes one over the top of a scission on a metal (other than a β hydrogen's), within a second, which may only thin it, and the precursor then has no rate. Nor has it where a form that wouldn't last crosses such a top, or loses one of two fragments other than H, sooner than it returns to the gas. Otherwise, where no form stays the surface is taken to be clean, though a few molecules may still break there, and where only another form does, whose layer wasn't calculated, the precursor has no rate. A layer is full by our own cut-off on what a further molecule gains, and a missing molecule's site is as it was before the inhibitor came. Further bonds, cross-links and reactions of a molecule's leftover ligands are left out, and only a few sorts of loss were searched. A form that has given off a by-product is assumed not to return, though on a hydroxylated oxide it might, by taking a neighbouring OH's proton.", "the_inhibitor's_fate": {"Co(0001)": {"note": "These leave out a possible way of decomposing, which wasn't searched.", "r²SCAN+rVV10": ["stays", "stays", "may decompose"], "rev-vdW-DF2": ["stays", "stays", "may decompose"], "optB88-vdW": ["stays", "stays", "may decompose"]}, "SiOCH": {"note": "These leave out its decomposition, which has no calculated rate.", "r²SCAN+rVV10": ["stays", "stays", "stays"], "rev-vdW-DF2": ["stays", "stays", "stays"], "optB88-vdW": ["stays", "stays", "stays"], "HSE06-D3(BJ)": ["stays", "stays", "stays"], "ωB97M-V": ["stays", "stays", "stays"]}}, "log10_of_the_precursor's_uptake_on_Co(0001)_over_that_on_SiOCH": {"without the inhibitor": {"r²SCAN+rVV10": ["18.8 to 22.8", 18.6, 15.3], "rev-vdW-DF2": ["18.7 to 21.6"], "optB88-vdW": ["14.3 to 18.0", 14.1, 11.1]}}, "at_250_C": {"the inhibitor": "By r²SCAN+rVV10, on Co(0001) the inhibitor stays, and on SiOCH it stays. On Co(0001) heat breaks up a better-held molecule of the layer in very roughly 10^2 s (C₄H₁₀O₃P* → C₄H₁₀O₂P* + O*, +1.3 eV), though its fragments lie so high, where its path ended, that they would nearly always rejoin. What that leaves can differ from the calculated gap. On Co(0001) the layer may decompose far sooner than calculated, by a scission that wasn't searched. On SiOCH the layer that we call full hides only 27% of the face, not counting any groups of the face's own. On SiOCH no rate is given for the layer's loss by heat.", "without the inhibitor": "By r²SCAN+rVV10, on Co(0001) the precursor is taken up by reacting (Ru(EtCp)₂ → Ru(EtCp)* + EtCp*), at about 10^4 s⁻¹. On Co(0001) part of that reaction's way has no calculated top, so the rate may be too high. On SiOCH the precursor is taken up by reacting (O–H* + Ru(EtCp)₂ → O–Ru(EtCp)* + EtCpH), at under 10^-10 s⁻¹. On SiOCH part of that reaction's way has no calculated top, so the rate may be too high. Its calculated uptake is at least tenfold faster on Co(0001) by all 3 methods."}}, "run_times": {"about": "Measured hours of all the calculations that this pair draws on, most of which other records share. A card is a GPU.", "programs": ["dft", "dft", "PET-MAD-S 1.6.0", "PET-OMat-S 1.0.0", "simple-dftd3 1.7"], "r²SCAN+rVV10": {"core_hours": 5314.63, "card_hours": 1.53}, "rev-vdW-DF2": {"core_hours": 315.99}, "optB88-vdW": {"core_hours": 330.44}, "HSE06-D3(BJ)": {"core_hours": 1.66, "card_hours": 0.18}, "ωB97M-V": {"core_hours": 2.73, "card_hours": 0.38}, "searches, and other runs": {"core_hours": 1377.86, "card_hours": 0.24}}}